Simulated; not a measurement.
{"formula": "Sc3RhGa3", "space_group": "C2/m", "property": "optical response and colour of a metal", "method": {"name": "r²SCAN", "program": "dft", "known_error": "In our tests on 21 metals, its reflectance near 633 nm missed the measured one by 4 percentage points in the median, but by 19 to 28 in copper, TiN and AuAl₂, and in an earlier test by 38 in VN."}, "notes": ["The spectrum is that of independent particles, without local fields or spin–orbit coupling. The free electrons' damping isn't calculated, but taken as 0.1 eV. The transitions between bands are smeared by 0.1 eV, and their lifetimes, which would smooth peaks and dips, are left out.", "A reflectance is a flat surface's at normal incidence, and the colour is that of its mirror reflection in daylight. They and ε are means over polarisations. The film is free-standing and has that mean ε, and the sunlight is AM1.5G. The sphere is far smaller than the wavelength, and a value for a range is a mean over photon energy.", "The lowest plasmon is taken as the first energy at which ε₁ rises through zero with an ε₂ under 2, or under 5 if that zero is sharp. The strongest peak of energy loss can lie far higher. Over 8 eV ε₁ often grazes zero, so the plasmon can be many eV wide, and another zero could have counted. Its energy hasn't been tested against measurement."], "structure": {"cell": {"a": 10.264, "b": 4.08, "c": 13.318, "beta": 109.21}, "sites": [["Sc", "4i", 0.027, 0, 0.3809], ["Sc", "4i", 0.1042, 0, 0.9233], ["Sc", "4i", 0.232, 0, 0.2342], ["Rh", "4i", 0.2584, 0, 0.6013], ["Ga", "4i", 0.3694, 0, 0.4581], ["Ga", "4i", 0.3872, 0, 0.9243], ["Ga", "4i", 0.4768, 0, 0.7676]], "relaxed_in": "r²SCAN", "starting_structure": "a calculated one from the Alexandria database"}, "values": {"unscreened_plasma_energy_of_free_electrons_eV": 2.48, "least_unscreened_plasma_energy_over_polarisations_eV": 1.73, "polarisation_of_plasmon_and_onset": "in the direction in which the crystal conducts best", "lowest_plasmon_eV": 14.43, "interband_onset_eV": null, "reflectance_percent": {"450 nm": 45, "550 nm": 49, "633 nm": 52, "650 nm": 52}, "permittivity_at_633_nm": {"ε1": -1.3, "ε2": 16}, "interband_ε2": {"0.5 eV": 62, "0.75 eV": 44, "1 eV": 34, "1.25 eV": 32, "1.5 eV": 23, "2 eV": 16, "3 eV": 11, "5 eV": 10}, "plasmonic_quality_−ε1/ε2_at_633_nm": 0.08, "colour_CIELAB": {"L*": 76, "a*": 0, "b*": 4, "C*": 4}, "sunlight_absorbed_by_an_opaque_piece_percent": 45, "daylight_through_a_10_nm_film_percent": 30, "width_of_hyperbolic_range_eV": 0.0, "absorption_of_a_small_sphere_in_water_um2_per_um3": {"400 to 700 nm": 19, "700 to 1350 nm": 5.7}, "mean_interband_ε2_from_800_to_2500_nm": 37}, "ground_state": {"method": "r²SCAN", "program": "dft", "energy_above_hull_meV_per_atom": 44, "magnetic_order": "none"}, "notes_on_the_results": {"notes": ["The free electrons' plasma energy is 2.48 eV (3.3 along b, 2.1 nearly perpendicular to the bc plane and 1.7 at 5° from c). The plasmon is given for light polarised in the direction in which the crystal conducts best. That polarisation's ε₁ first rises through zero at 3.03 eV, but with an ε₂ of 9.2 that is too damped to count as a plasmon. The lowest zero that is sharp, or has little loss, is the plasmon at 14.43 eV.", "Up to 8 eV, the mean ε₂ of the transitions between bands has a local peak of 11 at 5.1 eV. For light polarised in the direction in which the crystal conducts best, the ε₂ of the transitions between bands is already over 1 at 0.3 eV, the lowest energy that is looked at, so no onset is given. A clear window, in which it stays under 1 just above the plasmon, is looked for only where the plasmon lies under 5 eV.", "At 633 nm, by axis, ε is −3.2 + 18i along b, −1.5 + 15i nearly perpendicular to the bc plane and 0.78 + 15i at 6° from c. Depending on the polarisation, the reflectance runs from 48 to 56%, a contrast of 8 points.", "The absorption of a small sphere of it in water has no strong, clear peak between 0.5 and 5 eV, but rises to 45 μm² per μm³ by 5 eV. The sphere's plasmon needs ε₁ near −3.5 and a small ε₂.", "From 1.88 eV to 3.62 eV, ε₁ is negative for one polarisation and positive for another, and that is the widest of several such stretches. But to count as hyperbolic it has to be larger in size than ε₂ in both, and no such range is 0.05 eV wide. Within that stretch it comes nearest at 2.33 eV, where ε is −2.8 + 14i along b and 3.1 + 15i at 9° from c."]}, "run_times": {"this_property": ["r²SCAN single point with independent-particle optics (14 atoms, 288 k-points, 144-point k-mesh for the optics, 207 bands, k·p interpolation between the k-points): 63 s on 16 vCPUs (AMD EPYC)."]}}